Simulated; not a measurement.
{"formula": "Hg2PaCl5", "space_group": "I4/mmm", "property": "band gap", "method": {"name": "HSE06, without phonons or spin–orbit coupling", "program": "dft", "known_error": "In our tests HSE06 left no gap in two magnets that are measured to have one of about 1 eV or more."}, "notes": ["The calculation keeps the crystal's symmetry, so it could miss a gap that needs orbitals or charges to order, or atoms to pair.", "The remaining notes are on the crystal's structure and ground state.", "Few compounds of Pa have been made, so a missing competing phase is likelier than usual.", "A partly filled 5f shell has several states in r²SCAN, and a calculation can end in one that is up to 0.1 eV per atom above the lowest, with another gap and another ranking of the magnetic orders.", "r²SCAN+rVV10 can give a metal moments that are too large, or that the real one lacks, and can choose the wrong order."], "caution": "The crystal's structure or ground state is in some doubt; see the notes after the results.", "structure": {"cell": {"a": 9.589, "c": 5.495}, "sites": [["Hg", "4d", 0, 0.5, 0.25], ["Pa", "2a", 0, 0, 0], ["Cl", "2b", 0, 0, 0.5], ["Cl", "8h", 0.1872, 0.1872, 0]], "relaxed_in": "r²SCAN+rVV10", "starting_structure": "a calculated one from the Alexandria database"}, "values": {"band_gap_eV": 0.0, "sizes_of_the_largest_moments_within_atomic_spheres_μB": {"Pa": 0.6}}, "ground_state": {"method": "r²SCAN+rVV10", "program": "dft", "energy_above_hull_meV_per_atom": 67, "band_gap_eV": 0.0, "band_gap_with_spin_orbit_eV": 0.0, "magnetic_order": "ferromagnetic", "kind_of_order_is_decided_in_this_method": false}, "notes_on_the_results": {"notes": ["Neither spin has a gap at the Fermi level in HSE06.", "The remaining notes are on the crystal's structure and ground state.", "The ground state's moments on protactinium are the spins alone, without the orbital moments that spin–orbit coupling brings. The real moments on protactinium, and their order, may be quite different, or they may vanish.", "The magnetic order is undecided, since the lowest states are too close to rank with confidence.", "r²SCAN puts the filled 5f levels of protactinium too high and the empty ones too low, which can close a gap, and then makes its magnetic order unreliable. Such salts are usually insulators, so the real crystal may well have a gap."]}, "run_times": {"this_property": ["HSE06 single point with band energies (8 atoms, 81 k-points, bands at 5 k-points, spin-polarised): 2.5 min on 16 vCPUs (Intel Xeon).", "PBEsol+U single point, 3 runs (8 atoms, 3×3×3 k-mesh, spin-polarised): 5 to 15 s each on 4 vCPUs (Intel Xeon), summing to 26 s.", "PBEsol+U search for the lowest filling of the orbitals (8 atoms, 3×3×3 k-mesh, spin-polarised, light settings): 50 s on 4 vCPUs (Intel Xeon).", "HSE06 single point with band energies, with its SCF unconverged, 2 runs (8 atoms, 81 k-points, bands at 5 k-points, spin-polarised): 68 to 97 s each on 32 vCPUs (Intel Xeon).", "Together these used 2.2 vCPU-hours."]}}